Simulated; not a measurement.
{"formula": "Ag2S3", "space_group": "Fdd2", "property": "Seebeck coefficient against doping and temperature", "of": {"carriers": "holes"}, "method": {"name": "Boltzmann equation at a constant relaxation time, on r²SCAN's bands with spin–orbit coupling and without rVV10", "program": "The DFT code and BoltzTraP2 26.3.1", "known_error": "In our tests on 18 doped crystals with gaps under 1 eV in r²SCAN, it missed 76 measured coefficients by 24 μV/K in the median, and nine in ten by under 100. Our checks add no k-points between the lines that a note describes, so a value can occasionally be off by several times what they show, above all where many bands cross near an edge, as in a supercell."}, "notes": ["Each mass is that of one parabolic band with as many holes and the same conductivity or Seebeck coefficient. Those are of the holes alone, and count the undoped crystal's own among them.", "The values without an axis are for grains of all orientations side by side.", "While one sign of carrier conducts, the coefficient depends on how the relaxation time changes with energy, and not on its length. The second set of values has scattering in proportion to the density of states, which in doped crystals missed measurements by more, nearly always falling short, and sometimes had the wrong sign.", "The highest power factor is sought among the dopings of 10¹⁷ to 10²¹ per cm³ that give the coefficient the carriers' own sign, and leave the Fermi level within 0.5 eV of the gap.", "Doping only moves the Fermi level in the static crystal's bands, which is crude at 10²¹ per cm³. Phonon drag and polarons are left out, and whether the crystal can be so doped or so heated isn't calculated.", "The remaining notes are on the crystal's structure and ground state.", "r²SCAN+rVV10 puts Cu's and Ag's filled d levels too high, so such a compound's gap is typically 0.6 to 1.1 eV too narrow, and can close."], "caution": "Some of these results are doubtful; see the notes after them.", "values": {"net_doping_per_cm3": [1e+18, 1e+19, 1e+20, 1e+21], "seebeck_coefficient_microvolt_per_K": {"300 K": [430, 237, 83, 22], "600 K": [522, 326, 147, 43], "900 K": [527, 381, 194, 65]}, "seebeck_coefficient_with_scattering_by_density_of_states_microvolt_per_K": {"300 K": [381, 191, 50, 2], "600 K": [468, 273, 99, 1], "900 K": [505, 322, 138, 5]}, "seebeck_coefficient_by_axis_microvolt_per_K": {"a": {"300 K": [428, 235, 81, 20], "600 K": [519, 322, 144, 41], "900 K": [532, 376, 190, 63]}, "b": {"300 K": [null, null, 86, null], "600 K": [527, 331, 153, 43], "900 K": [511, 387, 201, 62]}, "c": {"300 K": [433, 240, 86, 22], "600 K": [527, 330, 151, 46], "900 K": [529, 386, 199, 71]}}, "conductivity_over_relaxation_time_1e18_per_ohm_m_s": {"300 K": [0.05, 0.49, 4.5, 31], "600 K": [0.046, 0.46, 4.3, 30], "900 K": [0.046, 0.42, 4.0, 28]}, "conductivity_over_relaxation_time_by_axis_1e18_per_ohm_m_s": {"a": {"300 K": [0.088, 0.87, 7.7, 48], "600 K": [0.079, 0.78, 7.2, 46], "900 K": [0.077, 0.71, 6.6, 44]}, "b": {"300 K": [null, null, 2.9, null], "600 K": [0.029, 0.29, 2.8, 21], "900 K": [0.03, 0.27, 2.6, 20]}, "c": {"300 K": [0.031, 0.31, 2.9, 21], "600 K": [0.03, 0.29, 2.8, 21], "900 K": [0.03, 0.28, 2.7, 20]}}, "undoped_seebeck_coefficient_microvolt_per_K": {"600 K": 128, "900 K": 140}, "undoped_seebeck_coefficient_with_scattering_by_density_of_states_microvolt_per_K": {"600 K": 619, "900 K": 478}, "undoped_seebeck_coefficient_by_axis_microvolt_per_K": {"a": {"600 K": 210, "900 K": 221}, "b": {"600 K": null, "900 K": null}, "c": {"600 K": 236, "900 K": 111}}, "undoped_conductivity_over_relaxation_time_1e18_per_ohm_m_s": {"600 K": 0.00035, "900 K": 0.016}, "undoped_conductivity_over_relaxation_time_by_axis_1e18_per_ohm_m_s": {"a": {"600 K": 0.00057, "900 K": 0.026}, "b": {"600 K": 0.00028, "900 K": 0.013}, "c": {"600 K": 0.0002, "900 K": 0.011}}, "undoped_carriers_of_each_sign_per_cm3": {"600 K": 4500000000000000.0, "900 K": 2.5e+17}, "fermi_level_below_the_valence_band_top_eV": {"300 K": [-0.06, 0.0, 0.12, 0.46], "600 K": [-0.19, -0.06, 0.09, 0.45], "900 K": [-0.33, -0.15, 0.06, 0.43]}, "conductivity_mass_in_electron_masses": {"300 K": [0.56, 0.57, 0.62, 0.92], "600 K": [0.61, 0.62, 0.66, 0.96], "900 K": [0.67, 0.67, 0.71, 1.0]}, "seebeck_mass_in_electron_masses": {"300 K": [0.61, 0.61, 0.63, 0.71], "600 K": [0.62, 0.63, 0.64, 0.72], "900 K": [0.64, 0.65, 0.66, 0.73]}, "highest_power_factor_over_relaxation_time_1e10_W_per_m_K2_s": {"300 K": 3.5, "600 K": 9.3, "900 K": 16}, "doping_at_that_power_factor_per_cm3": {"300 K": 4e+19, "600 K": 1e+20, "900 K": 2e+20}, "seebeck_coefficient_at_that_power_factor_microvolt_per_K": {"300 K": 138, "600 K": 140, "900 K": 144}, "gap_of_these_bands_eV": 1.0}, "structure": {"cell": {"a": 12.162, "b": 16.744, "c": 4.385}, "sites": [["Ag", "16b", 0.049, 0.2071, 0], ["S", "8a", 0, 0, 0.3305], ["S", "16b", 0.1077, 0.0624, 0.0461]], "relaxed_in": "r²SCAN+rVV10", "starting_structure": "a calculated one from the Alexandria database"}, "ground_state": {"method": "r²SCAN+rVV10", "program": "dft", "energy_above_hull_meV_per_atom": 113, "magnetic_order": "none"}, "notes_on_the_results": {"notes": ["The undoped crystal's own electrons and holes change the coefficient by 10 μV/K or more up to 10¹⁸ per cm³ at 900 K, and the second set's often at heavier doping and lower temperature too. Those values hang on the gap, and on giving electrons and holes the same relaxation time. r²SCAN usually makes a gap too narrow. HSE06 gives these bands a gap of 1.71 eV.", "The bands have a gap of 1.00 eV, against a gap of 1.00 eV without spin–orbit coupling.", "Within 0.3 eV of their top, the valence bands have maxima at Γ (one valley).", "The sums count the calculated bands' states within 1.2 eV of the band edges, with BoltzTraP2's limit on the Fermi function's argument (fd._FD_XMAX) set to 60. For the second set, our script finds the mean squared velocity at each energy in bins of 0.005 meV, on up to eight randomly shifted k-meshes.", "BoltzTraP2 interpolated the bands from 544 k-points that symmetry leaves distinct, and misses further points near the edges by about 1 meV. The crystal's lattice planes lie up to 8.4 Å apart, so each k-point near a band edge was put on a line of 12 across the zone, at right angles to those planes. As a check, the sums were repeated with lines of half as many, and with a Fourier series that is smoother from one line to the next, each time with other random shifts. That changes the given tables of Seebeck coefficients and conductivities by 5% or less, with a coefficient's size taken as at least 86 μV/K and at most 500. Any that it changes by over 5%, or doesn't give, is null, as is an axis's coefficient wherever its conductivity is. So is any mass or power factor that rests on one, or itself changes by over 10%, or whose best doping isn't settled.", "The undoped values hang on the gap, and the coefficient above all on the assumption that electrons and holes have the same relaxation time. At 600 K they hold only for a perfect crystal, since a real one's defects can outnumber so few carriers. At 300 K so few carriers cross the gap that they aren't given."]}, "run_times": {"this_property": ["r²SCAN single point, 2 runs (10 atoms): 8 s (48 k-points) and 15 s (180 k-points) on 4 vCPUs (AMD EPYC).", "r²SCAN single point with band energies, 4 runs (10 atoms, 48 k-points): from 8 s (bands at 17 k-points) to 19 s (bands at 60 k-points) on 4 vCPUs (AMD EPYC), summing to 46 s.", "r²SCAN+SOC single point with band energies, 3 runs (10 atoms, 48 k-points): from 18 s (bands at 55 k-points) to 31 s (bands at 115 k-points) on 16 vCPUs, summing to 69 s.", "r²SCAN+SOC single point with band energies, 2 runs (10 atoms, 48 k-points, bands at 182 k-points): 6.1 to 6.7 min each on 16 vCPUs (Intel Xeon).", "BoltzTraP2, band interpolation and Boltzmann transport, 3 runs (10 atoms, 14 bands): from 13 s (544 irreducible k-points) to 20 s (374 irreducible k-points) on 4 vCPUs (AMD EPYC), summing to 50 s.", "BoltzTraP2, band interpolation and search for valleys (10 atoms, 14 bands, 186 irreducible k-points): 4 s on 4 vCPUs (AMD EPYC).", "Together these used 3.9 vCPU-hours."]}}